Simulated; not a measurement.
{"formula": "Li5Ce5Si4N12", "space_group": "P-4b2", "property": "refractive index and optical absorption", "method": {"name": "r²SCAN by independent particles, moved to HSE06's gap, without excitons, local fields, phonons or spin–orbit coupling", "program": "dft", "known_error": "We have no test on magnets, and in our tests on 54 other crystals with direct gaps over 1.2 eV, it missed the refractive index measured below the gap by 3% on average."}, "notes": ["Spin–orbit coupling, which is left out, splits a partly filled f shell, and may change the gap and this spectrum markedly.", "The onsets share the error of HSE06's gap. We have no test on such magnets, and in our tests on 44 magnetic insulators of 3d metals HSE06 missed the measured gap by 0.7 eV on average.", "The remaining notes are on the crystal's structure and ground state.", "r²SCAN leaves the 4f electron of trivalent Ce at the Fermi level, which can make an insulator a metal. A partly filled 4f shell has several states in r²SCAN, and a calculation can end in one that is up to 0.1 eV per atom above the lowest.", "Beside the open 4f shell of trivalent Ce, Eu or Yb, the gap in r²SCAN usually opens at the 4f levels, and was 4 to 8 times too narrow in our tests on five oxides.", "r²SCAN can choose the wrong magnetic order, or give one to a crystal that really has none."], "caution": "The crystal's structure or ground state is in some doubt; see the notes after the results.", "values": {"refractive_index_at_long_wavelengths": 2.27, "electronic_permittivity": 5.16, "refractive_index_at_589_nm": 2.43, "refractive_index_at_589_nm_by_polarisation": {"across c": 2.45, "along c": 2.39}, "birefringence_at_long_wavelengths": 0.039, "birefringence_at_589_nm": 0.068, "abbe_number": null, "onset_of_direct_absorption_at_1_per_μm_eV": 2.38, "onset_above_band_gap_eV": 0.02, "onset_of_direct_absorption_at_10_per_μm_eV": 2.49, "direct_absorption_at_589_nm_per_μm": 0, "efficiency_of_an_ideal_solar_cell_0.5_μm_thick_by_direct_absorption_percent": 14.7}, "structure": {"cell": {"a": 10.942, "c": 5.546}, "sites": [["Li", "2c", 0, 0.5, 0], ["Li", "8i", 0.114, 0.2929, 0.1455], ["Ce", "2d", 0, 0.5, 0.5], ["Ce", "8i", 0.1183, 0.8796, 0.2686], ["Si", "8i", 0.1104, 0.7323, 0.7625], ["N", "4g", 0.2133, 0.7133, 0], ["N", "4h", 0.1718, 0.6718, 0.5], ["N", "8i", 0.0316, 0.333, 0.8013], ["N", "8i", 0.1054, 0.8926, 0.7339]], "relaxed_in": "r²SCAN", "starting_structure": "a calculated one from the Materials Project"}, "ground_state": {"method": "r²SCAN", "program": "dft", "energy_above_hull_meV_per_atom": 11, "magnetic_order": "ferromagnetic", "kind_of_order_is_decided_in_this_method": false}, "notes_on_the_results": {"notes": ["Every transition is moved up by 1.98 eV, which makes the least direct gap 2.37 eV, as in HSE06. That is also its band gap, to within 0.02 eV.", "The transition across r²SCAN's least direct gap, at M, is weak: its Kane energy 2|p|²/m is 0.02 eV, as a mean over polarisations (0.02 across c and 0.00 along c). Several states lie at each end, and the Kane energy is summed over those at one end. The first transition at that point whose mean Kane energy is 1 eV or more lies 3.02 eV higher.", "The polarisations' onsets lie close together: their spread, from where one reaches 1 per μm to where all do, is 0.04 eV.", "Up to 9 eV, the mean ε₂, smoothed by 0.1 eV, has peaks of 1.8 at 2.8 eV and 5.9 at 6.6 eV.", "The mean index rises by 0.0350 from 656 to 486 nm, for an Abbe number of 40.9, which doesn't count, since the crystal absorbs at or near those wavelengths.", "The mean indices, the absorption, its onsets and the efficiency are from n and k averaged over the three principal polarisations, whose permittivities are the eigenvalues of the complex tensor. The electronic permittivity is the mean of those eigenvalues in the static limit, and so needn't be the mean index squared.", "Sunlight (AM1.5G) offers 8.0 mA/cm² above the band gap of 2.36 eV, of which a film 500 nm thick on a mirror, with no reflection at its front, absorbs 7.7. With only the radiative loss of a perfect absorber with that gap, a film's efficiency would be 14.7%. That is as uncertain as the absorption near the edge.", "The shift exceeds the gap that it corrects, so the strength of the absorption near the edge is uncertain. Where that absorption is strong, the index is uncertain too, even at long wavelengths. A first run for the spectrum, which isn't listed, settled in another electronic state. It was repeated from the ground state's saved density, and its time includes finding that density again. That density is from an SCF without the optical output, with a smearing of 0.05 eV, starting moments of up to 0.93 μB (the ground state's reach 0.93) and the setting mixing: {negative_modes: turned}. The listed iterations are the optical run's alone. In a magnet one shift for all transitions is crude, and those within an ion's own shell, which colour many such crystals, are missing. r²SCAN misplaces the f levels of Ce, so the transitions from or to them are unreliable.", "The remaining notes are on the crystal's structure and ground state.", "The magnetic order is undecided, since the lowest states are too close to rank with confidence."]}, "run_times": {"this_property": ["HSE06 single point with band energies (52 atoms, 12 k-points, bands at 4 k-points, spin-polarised): 86 min on 32 vCPUs (AMD EPYC).", "r²SCAN single point with independent-particle optics (52 atoms, 72 k-points, 266 empty bands, k·p interpolation between the k-points, spin-polarised): 99 min on 16 vCPUs (Intel Xeon).", "r²SCAN single point with independent-particle optics (52 atoms, 72 k-points, 1 k-point for the optics, 179 empty bands, spin-polarised): 16 min on 32 vCPUs (Intel Xeon).", "r²SCAN single point with independent-particle optics, with its SCF unconverged (52 atoms, 72 k-points, 1 k-point for the optics, 179 empty bands, spin-polarised): 11 min on 16 vCPUs (AMD EPYC).", "Together these used 84 vCPU-hours."]}}